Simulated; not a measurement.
{"formula": "Ta2C", "space_group": "P-3m1", "property": "relaxed structure and ground state", "method": {"name": "r²SCAN0", "program": "dft", "in_general": "The crystal is relaxed with density functional theory in a plane-wave PAW code, using r²SCAN0, a hybrid of r²SCAN with a quarter of exact exchange, with spin. DFT starts from a learned potential's guess (PET-MAD or PET-OMat) where that lies near the starting structure, and from the starting structure too where the guess goes far. A few collinear magnetic orders are tried wherever a moment survives, and the relaxation keeps the starting symmetry unless such an order lowers it. All this is at 0 K, for perfectly ordered crystals, without zero-point energy, spin–orbit coupling, a Hubbard U or long-range dispersion forces. Here r²SCAN relaxes each crystal first and searches its magnetic orders. r²SCAN0 then relaxes it again on a coarser k-mesh, and its energy is corrected to the usual mesh by the change that r²SCAN shows between the two. In HSE06, where we tested it, that leaves an error of about 2 meV per atom in an insulator, and up to 20 in a metal. Where both functionals give a crystal no moments and a gap of over 0.15 eV, and r²SCAN shows that the coarser mesh displaces its structure, that is corrected in the same way."}, "notes": ["r²SCAN0 began from r²SCAN's result, and ran on a coarser k-mesh. Its energy is corrected to the usual mesh by the change that r²SCAN shows between the two, which in a metal leaves it uncertain by 5 to 20 meV per atom."], "values": {"volume_Å3_per_atom": 13.65, "density_g_per_cm3": 15.16, "formation_energy_eV_per_atom": -0.825, "band_gap_eV": 0.0, "magnetic_order": "none"}, "structure": {"cell": {"a": 3.102, "c": 4.914}, "sites": [["Ta", "2d", "1/3", "2/3", 0.2532], ["C", "1a", 0, 0, 0]], "relaxed_in": "r²SCAN0", "starting_structure": "a measured one from the Crystallography Open Database", "before_relaxation": {"space_group": "P-3m1", "cell": {"a": 3.106, "c": 4.946}, "sites": [["Ta", "2d", "1/3", "2/3", 0.252], ["C", "1a", 0, 0, 0]]}}, "measured": ["Measured at an unlisted temperature: a = 3.106 Å and c = 4.946 Å (Zeitschrift für Kristallographie - New Crystal Structures 216, 329, 2001; COD 8101059). The relaxed volume is 0.9% smaller. In the measured cell, the relaxed fractional coordinates put every atom within 0.01 Å of its measured place."], "notes_on_the_results": {"notes": ["Relaxed Ta₂C: space group P-3m1, 3 atoms in the primitive cell, 13.65 Å³ per atom, 15.16 g/cm³", "Neighbours: Ta has 3 C at 2.18 Å and 12 Ta (3 at 3.02, 3 at 3.07 and 6 at 3.10 Å). C has 6 Ta at 2.18 Å [CTa₆ octahedron].", "Formation energy: −0.825 eV per atom, from bcc Ta (space group Im-3m) and graphite (space group P6_3/mmc).", "Magnetism: no moments. No lower state with moments came from a search in r²SCAN, or from a start with high spins in r²SCAN0.", "r²SCAN had relaxed the crystal to 13.80 Å³ per atom.", "Band gap (r²SCAN0): none, so it is a metal."]}, "run_times": {"this_calculation": ["r²SCAN single point, 6 runs (3 atoms): from 2 s (847 k-points, light settings) to 14 s (6,174 k-points) on 4 vCPUs, summing to 41 s.", "r²SCAN relaxation (3 atoms, 1,125 k-points, 6 steps): 10 s on 4 vCPUs (Intel Xeon).", "r²SCAN relaxation (3 atoms, 6,174 k-points, 5 steps): 8 s on 16 vCPUs (AMD EPYC).", "r²SCAN0 single point, 3 runs (3 atoms, 700 k-points): from 16 s to 66 s (spin-polarised) on 16 vCPUs, summing to 2.1 min.", "r²SCAN0 relaxation (3 atoms, 700 k-points, 6 steps): 2.1 min on 16 vCPUs (AMD EPYC).", "Together these used 72 vCPU-minutes."]}}